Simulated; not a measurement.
{"formula": "YAu", "space_group": "Pm-3m", "property": "relaxed structure and ground state", "method": {"name": "BEEF-vdW", "program": "VASP 6.6.1", "in_general": "The crystal is relaxed with density functional theory in VASP, a plane-wave PAW code, using BEEF-vdW, a nonlocal van der Waals functional that was trained on molecules, solids and surfaces, with spin. DFT starts from a learned potential's guess (PET-MAD or PET-OMat) where that lies near the starting structure, and from the starting structure too where the guess goes far. A few collinear magnetic orders are tried wherever a moment survives, and the relaxation keeps the starting symmetry unless such an order lowers it. All this is at 0 K, for perfectly ordered crystals, without zero-point energy, spin–orbit coupling or a Hubbard U. VASP gives the energies, forces and stresses, and our own optimiser moves the atoms and the cell, with the stress corrected for the finite cutoff."}, "values": {"volume_Å3_per_atom": 23.86, "density_g_per_cm3": 9.95, "formation_energy_eV_per_atom": -0.844, "band_gap_eV": 0.0, "magnetic_order": "none"}, "structure": {"cell": {"a": 3.627}, "sites": [["Y", "1a", 0, 0, 0], ["Au", "1b", 0.5, 0.5, 0.5]], "relaxed_in": "BEEF-vdW", "starting_structure": "a measured one from the Crystallography Open Database", "before_relaxation": {"space_group": "Pm-3m", "cell": {"a": 3.559}, "sites": [["Y", "1a", 0, 0, 0], ["Au", "1b", 0.5, 0.5, 0.5]]}}, "measured": ["Measured at an unlisted temperature: a = 3.559 Å (Chao et al., Journal of Applied Physics, 1963; COD 1510318). The relaxed volume is 5.8% larger."], "notes_on_the_results": {"notes": ["Relaxed YAu: space group Pm-3m, 2 atoms in the primitive cell, 23.86 Å³ per atom, 9.95 g/cm³", "Neighbours: Y has 8 Au at 3.14 Å and 6 Y at 3.63 Å. Au has 8 Y at 3.14 Å [cube]. The shortest Au–Au distance is 3.63 Å.", "Formation energy: −0.844 eV per atom, from hcp Y (space group P6_3/mmc) and fcc Au (space group Fm-3m).", "Magnetism: no moments. No lower state came from starting with parallel or opposed spins.", "Band gap (BEEF-vdW): none, so it is a metal. The density of states at the Fermi level, averaged over about 0.1 eV, is 0.59 per eV per atom."]}, "run_times": {"this_calculation": ["VASP, BEEF-vdW single point, 6 runs (light settings): from 13 s (2 atoms, 864 k-points) to 49 s (4 atoms, 432 k-points, spin-polarised) on 16 vCPUs, summing to 3.1 min.", "The learned potential PET-OMat, finite-difference Hessian to precondition DFT's relaxation, 2 runs (2 atoms): 7 to 9 s each on 4 vCPUs (Intel Xeon).", "VASP, BEEF-vdW relaxation, 2 runs (2 atoms): 29 s (11×11×11 k-mesh, 2 steps) and 85 s (2,916 k-points, 3 steps) on 16 vCPUs (AMD EPYC).", "VASP, BEEF-vdW single point with band energies (2 atoms, 11×11×11 k-mesh, bands at 91 k-points): 82 s on 16 vCPUs (AMD EPYC).", "Together these used 1.7 vCPU-hours."]}}